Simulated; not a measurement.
{"formula": "Bi2MgRuO6", "space_group": "P2_1/c", "property": "electronic permittivity and Born charges", "method": {"name": "HSE06 perturbation theory, with the ions held, on the structure from r²SCAN, in its magnetic order", "program": "dft", "known_error": "In our tests of HSE06 on 15 magnetic insulators, beside four in which it gave no value or didn't finish, the electronic permittivity was typically 6% from the measured one, and no crystal's mean error was much over 10%, except in two compounds of Eu, whose values were 20 and 51% too high, but no tested crystal had a moment on a 4d or 5d metal."}, "notes": ["The indices and the reflectance, at normal incidence, hold well below the gap and above the vibrations, and the polarisability is by Clausius and Mossotti's relation. A single permittivity is a mean over directions, and the single index and the reflectance follow from the mean electronic permittivity. The principal indices are listed lowest first, and the birefringence is their spread.", "Tensors have x along a and y in the plane of a and b, and a Born tensor is that of the atom at its site's listed position, with a row for each direction of the field. An element's sites are numbered in the structure's order.", "The structure's stability wasn't tested in HSE06.", "The values leave out spin–orbit coupling.", "The remaining notes are on the crystal's structure and ground state.", "The magnetic orders were compared without spin–orbit coupling, which is strong on Ru, and can change which is lowest.", "r²SCAN can choose the wrong magnetic order, or give one to a crystal that really has none."], "caution": "Some of these results are doubtful; see the notes after them.", "structure": {"cell": {"a": 5.468, "b": 5.739, "c": 9.504, "beta": 123.51}, "sites": [["Bi", "4e", 0.2276, 0.0661, 0.7281], ["Mg", "2a", 0, 0, 0], ["Ru", "2d", 0.5, 0, 0.5], ["O", "4e", 0.1582, 0.0337, 0.2541], ["O", "4e", 0.1995, 0.6807, 0.0216], ["O", "4e", 0.3568, 0.223, 0.0517]], "relaxed_in": "r²SCAN", "starting_structure": "a calculated one from the Alexandria database"}, "values": {"electronic_permittivity": 6.37, "refractive_index": 2.52, "principal_refractive_indices": [2.461, 2.471, 2.636], "birefringence": 0.175, "reflectance_below_the_gap": 0.187, "electronic_polarisability_Å3_per_formula_unit": 19.0, "electronic_permittivity_tensor": [[6.84, 0, -0.28], [0, 6.06, 0], [-0.28, 0, 6.21]], "born_charges_e": [{"site": "Bi", "mean": 4.8, "tensor": [[5.09, -0.3, -0.51], [-0.24, 4.41, 0.21], [-0.32, 0.42, 4.9]]}, {"site": "Mg", "mean": 2.63, "tensor": [[2.45, -0.02, 0.08], [0.34, 2.98, 0.34], [-0.25, 0.07, 2.46]]}, {"site": "Ru", "mean": 4.16, "tensor": [[4.97, -1.43, 0.42], [-1.83, 4.17, 0.1], [-0.44, 1.12, 3.36]]}, {"site": "O1", "mean": -2.62, "tensor": [[-2.82, -0.63, -0.42], [-0.71, -2.53, 0.36], [-0.04, 0.55, -2.52]]}, {"site": "O2", "mean": -2.66, "tensor": [[-3.04, 0.09, -0.11], [-0.13, -2.09, 0.13], [0.01, 0.11, -2.84]]}, {"site": "O3", "mean": -2.91, "tensor": [[-2.93, -0.5, 0.79], [-0.53, -3.36, 0.37], [0.7, 0.71, -2.45]]}]}, "ground_state": {"method": "r²SCAN", "program": "dft", "energy_above_hull_meV_per_atom": 24, "magnetic_order": "antiferromagnetic"}, "notes_on_the_results": {"notes": ["Where the gap without exact exchange is narrow or closed, as it is here, HSE06's electronic permittivity can be far off. In our test on PbS, as HSE06 relaxed it, it was 24% too low.", "The remaining notes are on the crystal's structure and ground state.", "The ground state's band edges weren't searched for again with spin–orbit coupling, so its gap with that may be too wide.", "Without a U, the gap in r²SCAN of a compound with moments on an open d shell can be several times too narrow."]}, "run_times": {"this_property": ["HSE06 single point (40 atoms, 16 k-points, spin-polarised): 2.9 min on 16 vCPUs (Intel Xeon).", "HSE06 DFPT permittivity and Born charges with their ground state (40 atoms, 16 k-points, further k-points of its own for the field's response, spin-polarised): 18 min on 32 vCPUs (AMD EPYC).", "Together these used 11 vCPU-hours."]}}